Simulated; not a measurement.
{"formula": "C6H14N4O8S2", "space_group": "Cc", "property": "Bader charges", "method": {"name": "r²SCAN+rVV10, with Bader's analysis of the density", "program": "our DFT code", "known_error": "In our tests on over 100 crystals, our DFT code's and VASP's mean charges of an element differed by 0.01 e in the median, and by about 0.3 e at most, in perchlorates, where our DFT code's match a calculation with all the electrons."}, "notes": ["Sites are numbered by element in the order of the structure's list, and are given only where an element's atoms differ by 0.05 e or more.", "A Bader charge is not an oxidation state: in a salt it's usually smaller, and in an alloy it also counts how the atoms share the space.", "Our own script averages the atoms' charges, and gives any maximum of the density on a bond between two like atoms of a non-metal or metalloid to those atoms.", "The remaining notes are on the crystal's structure and ground state.", "In a crystal of molecules, the gap in r²SCAN+rVV10 was typically 35 to 45% narrower than by G₀W₀ in our tests."], "values": {"mean_charges_e": {"C": 0.25, "H": 0.47, "O": -1.41, "N": -1.22, "S": 4.05}, "charges_of_unlike_sites_e": {"C1": 0.51, "C2": 0.04, "C3": 0.3, "C4": 0.31, "C5": 0.02, "C6": 0.34, "H1": 0.47, "H2": 0.13, "H3": 0.53, "H4": 0.54, "H5": 0.52, "H6": 0.47, "H7": 0.52, "H8": 0.67, "H9": 0.5, "H10": 0.52, "H11": 0.53, "H12": 0.11, "H13": 0.51, "H14": 0.53, "O1": -1.42, "O2": -1.42, "O3": -1.41, "O4": -1.42, "O5": -1.43, "O6": -1.37, "O7": -1.42, "O8": -1.41, "N1": -1.26, "N2": -1.21, "N3": -1.2, "N4": -1.2}, "mean_basin_volumes_Å3": {"C": 9.5, "H": 2.7, "O": 16.3, "N": 13.5, "S": 3.6}}, "structure": {"cell": {"a": 9.184, "b": 17.846, "c": 7.258, "beta": 104.81}, "sites": [["C", "4a", 0, 0.0293, 0], ["C", "4a", 0.0112, 0.1609, 0.916], ["C", "4a", 0.0783, 0.0918, 0.9582], ["C", "4a", 0.2828, 0.3898, 0.4643], ["C", "4a", 0.3501, 0.4594, 0.5046], ["C", "4a", 0.3618, 0.3295, 0.4177], ["H", "4a", -0.0028, 0.0822, 0.536], ["H", "4a", 0.0734, 0.2073, 0.8765], ["H", "4a", 0.0556, 0.37, 0.3367], ["H", "4a", 0.0894, 0.4319, 0.5188], ["H", "4a", 0.1167, 0.3398, 0.5662], ["H", "4a", 0.152, 0.0517, 0.4758], ["H", "4a", 0.1831, 0.2507, 0.3619], ["H", "4a", 0.2071, 0.3647, 0.9365], ["H", "4a", 0.2547, 0.0424, 0.8709], ["H", "4a", 0.2861, 0.133, 0.9483], ["H", "4a", 0.292, 0.0649, 0.1045], ["H", "4a", 0.285, 0.5054, 0.5391], ["H", "4a", 0.318, 0.2375, 0.2445], ["H", "4a", 0.3489, 0.2167, 0.4778], ["O", "4a", 0.005, 0.2074, 0.3478], ["O", "4a", 0.0357, 0.4828, 0.0905], ["O", "4a", 0.0588, 0.3871, 0.8571], ["O", "4a", 0.2368, 0.2622, 0.7273], ["O", "4a", 0.3162, 0.0622, 0.3516], ["O", "4a", 0.322, 0.3495, 0.989], ["O", "4a", 0.3776, 0.2169, 0.0355], ["O", "4a", 0.4434, 0.142, 0.6143], ["N", "4a", 0.0698, 0.0389, 0.542], ["N", "4a", 0.1268, 0.3817, 0.4721], ["N", "4a", 0.237, 0.0821, 0.9663], ["N", "4a", 0.2973, 0.2553, 0.3721], ["S", "4a", 0.3623, 0.2772, 0.8915], ["S", "4a", 0.4651, 0.0824, 0.4792]], "relaxed_in": "r²SCAN+rVV10", "starting_structure": "a measured one from the Crystallography Open Database"}, "ground_state": {"method": "r²SCAN+rVV10", "program": "our DFT code", "energy_above_hull_meV_per_atom": 116, "magnetic_order": "none"}, "run_times": {"this_property": ["Our DFT code, r²SCAN+rVV10 single point with Bader charges (68 atoms, 80 k-points): 74 s on 16 vCPUs (Intel Xeon)."]}}